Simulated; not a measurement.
{"formula": "Mg4Pt5Zn", "space_group": "P4/mmm", "property": "relaxed structure and formation energy", "method": {"name": "r²SCAN", "program": "our DFT code", "known_error": "On alloys and other crystals with few anions or none in our tests, it missed measured formation enthalpies by 0.05 eV per atom and volumes by 1.5% on average. Its competing phases and elements may have used any of our builds. Put on one zero, their energies agreed within 0.13 meV per atom in nine of ten, but about one magnetic run in fifty ended in another state."}, "notes": ["A learned potential took the relaxation's first steps, and DFT finished it. No distortion of lower symmetry was looked for, except any that an order of spins or orbitals brings, so the crystal may be unstable against one.", "The values with spin–orbit coupling rest on a further run, with no atom moved. All the others leave it out. In our tests on six compounds, our DFT code and VASP differed by 0.01 eV per atom on average in the coupling's effect on the formation energy.", "The hull is built from a list of measured and predicted phases of these elements, in the same method. Most of those were relaxed by a learned potential and then loosely by DFT, which in a few left the potential's cell as it was.", "In our tests the cohesive energies of 22 transition metals missed by 0.4 eV per atom on average, and a compound carries its elements' errors in proportion.", "The states at the Fermi level are averaged over about 0.1 eV.", "A label such as Mg1 counts that element's sites, in the structure's order.", "The formation energy is relative to hcp Mg, fcc Pt and hcp Zn.", "Our list of phases has no other structure of this formula, so none was compared."], "values": {"formation_energy_eV_per_atom": -0.857, "energy_above_hull_meV_per_atom": 3, "cohesive_energy_eV_per_atom": 4.53, "band_gap_eV": 0.0, "states_at_fermi_level_per_eV_per_atom": 0.2, "unenhanced_sommerfeld_coefficient_mJ_per_K2_per_mol_of_atoms": 0.46, "density_g_per_cm3": 12.45, "volume_Å3_per_atom": 15.18, "magnetic_order": "none", "formation_energy_with_spin_orbit_eV_per_atom": -0.819, "band_gap_with_spin_orbit_eV": 0.0, "states_at_fermi_level_with_spin_orbit_per_eV_per_atom": 0.2, "dimensions_of_bonding": 3, "is_polar": false, "nearest_neighbours_Å": {"Pt–Zn": 2.64, "Mg–Pt": 2.73}, "neighbours": {"Mg1": "8 Pt at 2.73 Å and 4 Mg at 2.95 Å [cuboctahedron]", "Mg2": "8 Pt (4 at 2.74 and 4 at 2.75 Å) and 4 Mg at 2.95 Å [cuboctahedron]", "Pt1": "8 Mg at 2.73 Å and 4 Pt at 2.95 Å [cuboctahedron]", "Pt2": "8 Mg (4 at 2.73 and 4 at 2.74 Å) and 4 Pt at 2.95 Å [cuboctahedron]", "Pt3": "4 Zn at 2.64 Å, 4 Mg at 2.75 Å and 4 Pt at 2.95 Å", "Zn": "8 Pt at 2.64 Å and 4 Zn at 2.95 Å [distorted cuboctahedron]"}, "shortest_distances_of_other_pairs_Å": {"Mg–Zn": 3.41}, "lowest_mixture_of_other_formulas": [{"formula": "Mg3Pt4Zn", "space_group": "I4/mmm", "share_of_atoms": 0.8, "formation_energy_eV_per_atom": -0.847, "structure_is_from": "Alexandria"}, {"formula": "MgPt", "space_group": "P4/mmm", "share_of_atoms": 0.2, "formation_energy_eV_per_atom": -0.912, "structure_is_by_analogy": true}], "energy_above_that_mixture_meV_per_atom": 3}, "structure": {"cell": {"a": 2.952, "c": 17.422}, "sites": [["Mg", "2g", 0, 0, 0.1013], ["Mg", "2g", 0, 0, 0.3042], ["Pt", "1c", 0.5, 0.5, 0], ["Pt", "2h", 0.5, 0.5, 0.2026], ["Pt", "2h", 0.5, 0.5, 0.4069], ["Zn", "1b", 0, 0, 0.5]], "relaxed_in": "r²SCAN", "before_relaxation": {"source": "a calculated one from the Alexandria database", "space_group": "P4/mmm", "cell": {"a": 2.943, "c": 18.05}, "sites": [["Mg", "2g", 0, 0, 0.101], ["Mg", "2g", 0, 0, 0.304], ["Pt", "1c", 0.5, 0.5, 0], ["Pt", "2h", 0.5, 0.5, 0.2023], ["Pt", "2h", 0.5, 0.5, 0.406], ["Zn", "1b", 0, 0, 0.5]]}}, "notes_on_the_results": {"notes": ["The relaxed crystal is itself among the listed phases, one from Alexandria.", "No lower state came from starting with parallel spins."]}, "run_times": {"relaxation_and_ground_state": ["The learned potential PET-MAD, first guess at the structure, which DFT may not use (10 atoms): 15 s on 4 vCPUs (AMD EPYC).", "Our DFT code, r²SCAN single point, 5 runs (10 atoms): from 9 s (64 k-points, spin-polarised) to 15 s (576 k-points) on 4 vCPUs (AMD EPYC), summing to 59 s.", "Our DFT code, r²SCAN relaxation, 2 runs (10 atoms): 9 s (324 k-points, 6 steps) and 11 s (576 k-points, 4 steps) on 16 vCPUs (AMD EPYC).", "Our DFT code, r²SCAN single point with band energies (10 atoms, 507 k-points, bands at 169 k-points): 9 s on 16 vCPUs (AMD EPYC).", "Our DFT code, r²SCAN single point with density of states (10 atoms, 162 k-points, 1,296-point k-mesh for the density of states): 19 s on 4 vCPUs (AMD EPYC).", "Our DFT code, r²SCAN+SOC single point with density of states (10 atoms, 162 k-points, 1,296-point k-mesh for the density of states): 25 s on 16 vCPUs (AMD EPYC).", "Together these used 21 vCPU-minutes."]}}